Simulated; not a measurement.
{"formula": "KNa3RuO5", "space_group": "C2/m", "property": "refractive index and optical absorption", "method": {"name": "r²SCAN by independent particles, moved to HSE06's gap, without excitons, local fields, phonons or spin–orbit coupling", "program": "dft", "known_error": "We have no test on magnets, and in our tests on 54 other crystals with direct gaps over 1.2 eV, it missed the refractive index measured below the gap by 3% on average."}, "notes": ["In a magnet one shift for all transitions is crude, and those within an ion's own shell, which colour many such crystals, are missing.", "The onsets share the error of HSE06's gap. In our one test on a magnet of a 4d or 5d metal HSE06's gap was about 2 eV wider than the measured one, and in 44 magnetic insulators of 3d metals it missed by 0.7 eV on average.", "The remaining notes are on the crystal's structure and ground state.", "r²SCAN can choose the wrong magnetic order, or give one to a crystal that really has none."], "caution": "The crystal's structure or ground state is in some doubt; see the notes after the results.", "values": {"refractive_index_at_long_wavelengths": 1.95, "electronic_permittivity": 3.81, "refractive_index_at_589_nm": 2.1, "refractive_index_at_589_nm_by_polarisation": {"along b": 1.96, "perpendicular to the ab plane": 1.96, "along a": 2.35}, "birefringence_at_long_wavelengths": 0.252, "birefringence_at_589_nm": 0.393, "abbe_number": null, "onset_of_direct_absorption_at_1_per_μm_eV": 2.67, "onset_above_band_gap_eV": 0.04, "onset_of_direct_absorption_at_10_per_μm_eV": 2.78, "direct_absorption_at_589_nm_per_μm": 0, "efficiency_of_an_ideal_solar_cell_0.5_μm_thick_by_direct_absorption_percent": 8.5}, "structure": {"cell": {"a": 8.931, "b": 7.393, "c": 9.002, "beta": 104}, "sites": [["K", "4g", 0, 0.2492, 0], ["Na", "4i", 0.31, 0, 0.2248], ["Na", "8j", 0.0962, 0.2441, 0.3849], ["Ru", "4i", 0.1915, 0, 0.7587], ["O", "4i", 0.025, 0, 0.238], ["O", "4i", 0.2452, 0, 0.9631], ["O", "4i", 0.4074, 0, 0.7523], ["O", "8j", 0.1645, 0.215, 0.6556]], "relaxed_in": "r²SCAN", "starting_structure": "a guess, made by putting other elements into another crystal's structure, and relaxing or resizing it with learned potentials"}, "ground_state": {"method": "r²SCAN", "program": "dft", "energy_above_hull_meV_per_atom": 0, "magnetic_order": "antiferromagnetic"}, "notes_on_the_results": {"notes": ["Every transition is moved up by 1.33 eV, which makes the least direct gap 2.67 eV, as in HSE06. The band gap in HSE06 is 2.63 eV, and without phonons nothing is absorbed between the two.", "The transition across r²SCAN's least direct gap is weak: its Kane energy 2|p|²/m is 0.02 eV, as a mean over polarisations. The first transition at that point whose mean Kane energy is 1 eV or more lies 1.24 eV higher.", "The polarisations' onsets lie close together: their spread, from where one reaches 1 per μm to where all do, is 0.03 eV.", "Up to 10 eV, the mean ε₂, smoothed by 0.1 eV, has 7 peaks, of which the lowest in energy and the most prominent are 2.7 at 2.8 eV, 8.6 at 3.9 eV, 6.4 at 7.3 eV and 3.3 at 9.0 eV.", "The mean index rises by 0.2349 from 656 to 486 nm, for an Abbe number of 4.7, which doesn't count, since the crystal absorbs at or near those wavelengths.", "Sunlight (AM1.5G) offers 4.7 mA/cm² above the band gap of 2.63 eV, of which a film 500 nm thick on a mirror, with no reflection at its front, absorbs 4.0. With only the radiative loss of a perfect absorber with that gap, a film's efficiency would be 8.5%.", "The remaining notes are on the crystal's structure and ground state.", "Without a U, the gap in r²SCAN of a compound with moments on an open d shell can be several times too narrow.", "The ground state leaves out spin–orbit coupling, which is strong on Ru, and can change or remove the moments, and with them the order and any gap."]}, "run_times": {"this_property": ["HSE06 single point with band energies (40 atoms, 18 k-points, bands at 8 k-points, spin-polarised): 1.9 min on 32 vCPUs (Intel Xeon).", "r²SCAN single point with independent-particle optics (40 atoms, 72 k-points, 306 bands, k·p interpolation between the k-points, spin-polarised): 3.0 min on 16 vCPUs (Intel Xeon).", "r²SCAN single point with independent-particle optics (40 atoms, 72 k-points, 1 k-point for the optics, 72 empty bands, spin-polarised): 85 s on 16 vCPUs (Intel Xeon).", "Together these used 2.2 vCPU-hours."]}}